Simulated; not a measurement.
{"formula": "Ti2NbAlC", "space_group": "P4/mmm", "property": "orbital make-up of the electronic states", "method": {"name": "r²SCAN, with Löwdin's projections of the states", "program": "our DFT code", "known_error": "In our tests on 61 crystals, our DFT code and VASP agreed within 0.05 eV on a centre and 1 point on a share nine times in ten, but another choice of orbitals often changes a share by 10 to 60% of itself, and typically moves a centre by 0.1 eV, or by 0.3 for an early metal's d and 0.7 for a metal's p."}, "notes": ["Our DFT code projects the states on free atoms' orbitals, made orthogonal by Löwdin's method, and our own script averages over energy, so counts and shares are approximate.", "A shell's centre is the mean energy of the middle 80% of its filled states, over all its element's atoms, and its marks are the means around their 10% and 90% points. Its count includes its share of the bonds, so a formally empty shell has one too.", "Energies are from the Fermi level, and states are counted down to −17 eV. A shell may have gaps between its marks, so its centre is a mean and needn't be a level. Weight in a distant band can pull a mark far out, and the centre too.", "Densities of states are of both spins, and are converged to about 5%, except beside narrow peaks and in dips. Those at the Fermi level are averaged over about 0.1 eV, so beside a steep edge they take in its tail.", "The rest of the states lies in shells that aren't named, such as most elements' outer s, or in no orbital, as between the atoms. Most metals' empty p shells aren't projected on, so their neighbours' counts and shares take in part of that weight."], "structure": {"cell": {"a": 4.105, "c": 4.404}, "sites": [["Ti", "2e", 0, 0.5, 0.5], ["Nb", "1a", 0, 0, 0], ["Al", "1c", 0.5, 0.5, 0], ["C", "1b", 0, 0, 0.5]], "relaxed_in": "r²SCAN", "starting_structure": "a calculated one from the Alexandria database"}, "values": {"filled_shells": {"Ti 3d": {"electrons_per_atom": 2.8, "centre_eV": -2.31, "lower_mark_eV": -6.0, "upper_mark_eV": -0.4}, "Nb 4d": {"electrons_per_atom": 4.3, "centre_eV": -2.64, "lower_mark_eV": -6.1, "upper_mark_eV": -0.6}, "Al 3p": {"electrons_per_atom": 2.5, "centre_eV": -2.7, "lower_mark_eV": -5.0, "upper_mark_eV": -1.9}, "C 2p": {"electrons_per_atom": 3.3, "centre_eV": -4.08, "lower_mark_eV": -5.8, "upper_mark_eV": -2.5}}, "states_at_the_fermi_level_per_eV_per_atom": 0.27, "mean_states_per_eV_per_atom_in_ranges_from_the_fermi_level": {"−1.5 to 0 eV": 0.47, "−0.3 to 0 eV": 0.33, "0 to 0.3 eV": 0.8, "0 to 1.5 eV": 0.92}, "shares_at_the_fermi_level_percent": {"Ti 3d": 67, "Nb 4d": 24, "C 2p": 2, "Al 3p": 1, "the rest": 5}, "states_at_the_fermi_level_per_eV_per_atom_of_its_element": {"Ti 3d": 0.46, "Nb 4d": 0.33, "Al 3p": 0.019, "C 2p": 0.03}}, "ground_state": {"method": "r²SCAN", "program": "our DFT code", "energy_above_hull_meV_per_atom": 109, "magnetic_order": "none"}, "notes_on_the_results": {"notes": ["Within 1.5 eV of the Fermi level the density of states, per eV and atom and averaged over about 0.1 eV, is highest (1.36) at +0.60 eV. It stays above half of that from +0.12 to +0.88 eV. Within 1.5 eV of the Fermi level it is lowest (0.24) at −0.05 eV."]}, "run_times": {"this_property": ["Our DFT code, r²SCAN single point with density of states (5 atoms, 648 k-points, 3,840-point k-mesh for the density of states): 17 s on 4 vCPUs (AMD EPYC)."]}}